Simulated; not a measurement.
{"formula": "Ca3Ga4Ge2", "space_group": "C2/m", "property": "surface energy and work function", "of": {"face": "(1 0 0)", "terminations": ["Ga, with Ga at 0.30 Å beneath it as cut", "Ca, with Ge at 0.59 Å beneath it as cut"]}, "method": {"name": "r²SCAN on a slab", "program": "dft", "known_error": "In our r²SCAN tests, work functions were 0.2 eV too low on average and up to 0.7 (37 faces of 16 crystals), and five elements' mean surface energies within 21% of measurement; compounds' are untested."}, "notes": ["The surface stress is rough: in our test on one face of a metal, it went from 0.8 to 1.9 N/m with the mesh and the thickness.", "The cut breaks 22.5 Ca–Ga (3.15 to 3.46 Å), 11.3 Ca–Ge (3.17 Å) and 2.8 Ga–Ge (2.46 Å) bonds per nm², for the two new faces together.", "The slab's two sides differ, so its energy and stress are their means, and any pair of numbers is in the order of the terminations.", "The slab is bare and stoichiometric. A learned potential (PET-OMat) chose its cut and starting positions, from which r²SCAN relaxed it, with its middle held. A reconstruction may have been missed, and no other thickness was tried."], "values": {"mean_surface_energy_J_per_m2": 0.96, "work_function_eV": [3.95, 2.78], "mean_tensile_surface_stress_averaged_over_directions_N_per_m": 0.1, "outer_atoms_move_out_from_slab_middle_A": [{"Ga": -0.48}, {"Ca": -0.26}]}, "structure": {"cell": {"a": 11.487, "b": 4.191, "c": 8.483, "beta": 98.31}, "sites": [["Ca", "2a", 0, 0, 0], ["Ca", "4i", 0.3284, 0, 0.3366], ["Ga", "4i", 0.0316, 0, 0.3687], ["Ga", "4i", 0.2634, 0, 0.9354], ["Ge", "4i", 0.3802, 0, 0.7142]], "relaxed_in": "r²SCAN", "starting_structure": "a calculated one from the Alexandria database", "slab": {"atoms": 27, "thickness_A": 17.0, "surface_cell": {"a": 4.19, "b": 8.48, "gamma": 90.0}}}, "ground_state": {"method": "r²SCAN", "program": "dft", "energy_above_hull_meV_per_atom": 4, "magnetic_order": "none"}, "notes_on_the_results": {"notes": ["Another cut of this face gives 0.95 J/m², as the mean of its two sides.", "Another cut of this face gives 0.94 J/m²."]}, "run_times": {"this_property": ["The learned potential PET-OMat, first guess at the structure, which DFT may not use (9 atoms): 12 s on 4 vCPUs (AMD EPYC).", "The learned potential PET-OMat, screening and relaxations of candidate slabs, 3 runs (at most 112 atoms): from 58 s (1 face) to 5.0 min (15 faces) on 16 vCPUs (AMD EPYC), summing to 7.3 min.", "r²SCAN relaxation in a fixed cell, 7 runs (cell with vacuum): from 53 s (18 atoms, 81 k-points, 6 steps) to 5.7 min (54 atoms, 18 k-points, 6 steps) on 16 vCPUs, summing to 18 min.", "r²SCAN single point, 12 runs: from 16 s (18 atoms, 169 k-points, cell with vacuum) to 5.6 min (54 atoms, 39 k-points, cell with vacuum) on 16 vCPUs, summing to 20 min.", "Together these used 12 vCPU-hours.", "These runs were for 7 cuts of its faces together."]}}